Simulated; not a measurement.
{"formula": "C21H14N2OS", "space_group": "P-1", "property": "spin–orbit splittings at the band edges", "method": {"name": "r²SCAN with spin–orbit coupling", "program": "dft", "known_error": "In our tests on 11 semiconductors with no atom heavier than tellurium, r²SCAN's split-off energies were typically 5% under the measured ones (in Carrier and Wei, arXiv:cond-mat/0403409), while its gaps are usually too narrow, and its spin splittings have had only one test against measurement (Sakano et al., arXiv:1205.3005)."}, "notes": ["The bands, and so the gap, were made self-consistent with spin–orbit coupling, with no atom moved.", "The crystal has an inversion, which with time reversal keeps every level twofold, so no band's spins are split.", "Coordinates of k are in the reciprocal axes of the conventional cell.", "The remaining notes are on the crystal's structure and ground state.", "In a crystal of molecules, the gap in r²SCAN+rVV10 was typically 35 to 45% narrower than by G₀W₀ in our tests."], "values": {"r²SCAN_gap_without_the_coupling_eV": 2.87, "r²SCAN_gap_with_the_coupling_eV": 2.87, "valence_top_at": "Γ", "conduction_bottom_at": "zone-boundary point k = (0, 0.5, −0.5)", "valence_spin_splitting_meV": 0, "valence_spin_splitting_coefficient_α_eV_Å": 0, "conduction_spin_splitting_meV": 0, "conduction_spin_splitting_coefficient_α_eV_Å": 0}, "structure": {"cell": {"a": 8.131, "b": 8.536, "c": 11.793, "alpha": 101.41, "beta": 101.18, "gamma": 93.73}, "sites": [["C", "2i", -0.0016, 0.1761, 0.2591], ["C", "2i", 0.0372, 0.0718, 0.1638], ["C", "2i", 0.0748, 0.3403, 0.8647], ["C", "2i", 0.1001, 0.4283, 0.7796], ["C", "2i", 0.1267, 0.28, 0.3398], ["C", "2i", 0.1613, 0.3897, 0.98], ["C", "2i", 0.1823, 0.8176, 0.7277], ["C", "2i", 0.2033, 0.0698, 0.1498], ["C", "2i", 0.2089, 0.5673, 0.8104], ["C", "2i", 0.2117, 0.9766, 0.5541], ["C", "2i", 0.2177, 0.8485, 0.6134], ["C", "2i", 0.2668, 0.9348, 0.45], ["C", "2i", 0.2761, 0.7155, 0.5546], ["C", "2i", 0.2862, 0.5884, 0.6219], ["C", "2i", 0.276, 0.5305, 0.0142], ["C", "2i", 0.2918, 0.2807, 0.3247], ["C", "2i", 0.2991, 0.6233, 0.9292], ["C", "2i", 0.3306, 0.1754, 0.2295], ["C", "2i", 0.3728, 0.5846, 0.1303], ["C", "2i", 0.4823, 0.7222, 0.1569], ["C", "2i", 0.4933, 0.8061, 0.0667], ["H", "2i", -0.0162, 0.2345, 0.8381], ["H", "2i", 0.0319, 0.3881, 0.6886], ["H", "2i", 0.0631, 1.0079, 0.8997], ["H", "2i", 0.0982, 0.3607, 0.4151], ["H", "2i", 0.1423, 0.323, 0.0466], ["H", "2i", 0.1707, 0.0931, 0.5836], ["H", "2i", 0.2332, 0.9871, 0.076], ["H", "2i", 0.2645, 0.8993, 0.8038], ["H", "2i", 0.2777, 1.0079, 0.3863], ["H", "2i", 0.3891, 0.3628, 0.3887], ["H", "2i", 0.3606, 0.5156, 0.1968], ["H", "2i", 0.4584, 0.1772, 0.2154], ["H", "2i", 0.4227, 0.0832, 0.9145], ["H", "2i", 0.4395, 0.2354, 0.7552], ["O", "2i", 0.3333, 0.4548, 0.5991], ["N", "2i", 0.2322, 0.654, 0.7239], ["N", "2i", 0.406, 0.7608, 0.9571], ["S", "2i", 0.3271, 0.7439, 0.4261]], "relaxed_in": "r²SCAN+rVV10", "starting_structure": "a measured one from the Crystallography Open Database"}, "ground_state": {"method": "r²SCAN+rVV10", "program": "dft", "energy_above_hull_meV_per_atom": 220, "magnetic_order": "none"}, "notes_on_the_results": {"notes": ["Without the coupling, neither edge is a threefold level that lies clear of the other bands, so no split-off energy is given.", "The remaining notes are on the crystal's structure and ground state.", "Its volume ends 6% smaller than in the measured structure from which it began. The calculation leaves out thermal and zero-point expansion."]}, "run_times": {"this_property": ["r²SCAN single point, 2 runs (78 atoms): 13 s (18 k-points) and 53 s (64 k-points) on 16 vCPUs (Intel Xeon).", "r²SCAN single point with band energies, 2 runs (78 atoms, 18 k-points): 13 s (bands at 31 k-points) and 64 s (bands at 94 k-points) on 16 vCPUs.", "r²SCAN+SOC single point with band energies (78 atoms, 18 k-points, with a search for the band edges over many further k-points): 47 s on 16 vCPUs (Intel Xeon).", "Together these used 51 vCPU-minutes."]}}